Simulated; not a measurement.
{"formula": "K2SrTiO4", "space_group": "Pmn2_1", "property": "relaxed structure and formation energy", "method": {"name": "r²SCAN", "program": "dft", "known_error": "On oxides and halides in our tests, it missed measured formation enthalpies by 0.07 eV per atom and volumes by 1% on average. Its competing phases and elements may have used any of our builds. Put on one zero, their energies agreed within 0.13 meV per atom in nine of ten, but about one magnetic run in fifty ended in another state."}, "notes": ["A learned potential took the relaxation's first steps, and DFT finished it. No distortion of lower symmetry was looked for, except any that an order of spins or orbitals brings, so the crystal may be unstable against one.", "The hull is built from a list of measured and predicted phases of these elements, in the same method. Most of those were relaxed by a learned potential and then loosely by DFT, which in a few left the potential's cell as it was.", "In our tests the cohesive energies of 22 transition metals missed by 0.4 eV per atom on average, and a compound carries its elements' errors in proportion.", "A label such as O1 counts that element's sites, in the structure's order.", "The formation energy is relative to bcc K, fcc Sr (ferromagnetic in r²SCAN, unlike the real metal; the moments lower that metal by about 8 meV per Sr atom), ω-Ti (lower in r²SCAN than its usual form) and O₂ molecules.", "Our list of phases has no other structure of this formula, so none was compared.", "In a wide-gap oxide of Ti, V, Nb, Ta, Mo or W, the gap in r²SCAN is typically 0 to 15% below the measured edge of absorption, by our tests."], "structure": {"cell": {"a": 7.249, "b": 7.293, "c": 5.872}, "sites": [["K", "4b", 0.2366, 0.1541, 0], ["Sr", "2a", 0, 0.3787, 0.4871], ["Ti", "2a", 0, 0.6713, 0.9731], ["O", "2a", 0, 0.4342, 0.0766], ["O", "2a", 0, 0.664, 0.6658], ["O", "4b", 0.2135, 0.7913, 0.0546]], "relaxed_in": "r²SCAN", "before_relaxation": {"source": "a calculated one from the Alexandria database", "space_group": "Pmn2_1", "cell": {"a": 7.322, "b": 7.259, "c": 6.07}, "sites": [["K", "4b", 0.2412, 0.1581, 0], ["Sr", "2a", 0, 0.3756, 0.4891], ["Ti", "2a", 0, 0.6698, 0.9808], ["O", "2a", 0, 0.4328, 0.0925], ["O", "2a", 0, 0.6574, 0.6802], ["O", "4b", 0.2129, 0.7917, 0.0617]]}}, "values": {"formation_energy_eV_per_atom": -2.682, "energy_above_hull_meV_per_atom": 60, "cohesive_energy_eV_per_atom": 5.12, "band_gap_eV": 3.9, "gap_is_direct": true, "least_direct_gap_eV": 3.9, "density_g_per_cm3": 2.97, "volume_Å3_per_atom": 19.4, "magnetic_order": "none", "dimensions_of_bonding": 3, "is_polar": true, "nearest_neighbours_Å": {"Ti–O": 1.8, "Sr–O": 2.33, "K–O": 2.52}, "neighbours": {"K": "5 O (4 at 2.52 to 2.70 and 1 at 3.30 Å)", "Sr": "4 O (1 at 2.33, 1 at 2.44 and 2 at 2.45 Å) [SrO₄ tetrahedron, angles 104 to 116°]", "Ti": "4 O (1 at 1.80, 1 at 1.83 and 2 at 1.84 Å) [TiO₄ tetrahedron, angles 106 to 114°]", "O1": "1 Ti at 1.83 Å, 1 Sr at 2.44 Å and 2 K at 2.70 Å", "O2": "1 Ti at 1.80 Å, 1 Sr at 2.33 Å and 2 K at 2.52 Å", "O3": "1 Ti at 1.84 Å, 1 Sr at 2.45 Å and 3 K (2 at 2.67 and 1 at 3.30 Å)"}, "shortest_distances_of_other_pairs_Å": {"K–K": 3.43, "Sr–Ti": 3.56, "K–Ti": 3.6, "K–Sr": 3.72}, "lowest_mixture_of_other_formulas": [{"formula": "K4TiO4", "space_group": "P-1", "share_of_atoms": 0.562, "formation_energy_eV_per_atom": -2.273, "structure_is_from": "the Materials Project"}, {"formula": "Sr2TiO4", "space_group": "I4/mmm", "share_of_atoms": 0.438, "formation_energy_eV_per_atom": -3.346, "structure_is_from": "the Materials Project"}], "energy_above_that_mixture_meV_per_atom": 60}, "notes_on_the_results": {"notes": ["Through its 4 O, Sr shares corners with 4 Ti. Through its 4 O, Ti shares corners with 4 Sr. That count leaves out K.", "No moments survive from a start with parallel spins.", "The band gap is direct, at Γ."]}, "run_times": {"relaxation_and_ground_state": ["The learned potential PET-MAD, first guess at the structure, which DFT may not use (16 atoms): 12 s on 4 vCPUs (Intel Xeon).", "r²SCAN single point, 2 runs (16 atoms): 31 s (36 k-points, spin-polarised) and 41 s (120 k-points) on 4 vCPUs (Intel Xeon).", "r²SCAN relaxation (16 atoms, 36 k-points, 5 steps): 40 s on 4 vCPUs (Intel Xeon).", "r²SCAN single point with band energies (16 atoms, 36 k-points, bands at 55 k-points): 14 s on 16 vCPUs (Intel Xeon).", "r²SCAN single point with band energies (16 atoms, 36 k-points, bands at 11 k-points): 20 s on 4 vCPUs (Intel Xeon).", "Together these used 13 vCPU-minutes."]}}